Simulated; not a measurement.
{"formula": "CuWO4", "space_group": "P-1", "property": "vacancy", "of": {"defect": "O vacancy", "site": ["O", "2i", 0.2832, 0.9485, 0.911], "charge": 0}, "method": {"name": "r²SCAN supercell, relaxed in a fixed cell", "program": "dft", "known_error": "In 25 pure metals the vacancy's energy was 0.3 eV from the measured one on average and up to 1.1 eV off, and O's in twelve oxides 0.8 eV and up to 1.9; no alloy or metallic compound was checked, and of magnetic compounds only two oxides, whose O vacancies were 0.3 and 0.9 eV too high."}, "notes": ["Those differ slightly, which adds to the error of any difference between the runs, and can by itself fail a check.", "It is in an antiferromagnetic supercell of 96 atoms that repeats every 10.9 Å.", "In the compound the chemical potential of O is at most its element's, and wherever it is lower, the vacancy costs less by as much.", "Only the neutral defect was calculated, though in a crystal with a gap a charged one may cost less.", "An element's sites are numbered in the order in which the structure lists them.", "The values leave out spin–orbit coupling.", "The remaining notes are on the crystal's structure and ground state.", "r²SCAN can choose the wrong magnetic order, or give one to a crystal that really has none."], "caution": "The crystal's structure or ground state is in some doubt; see the notes after the results.", "structure": {"cell": {"a": 4.72, "b": 4.874, "c": 5.874, "alpha": 87.78, "beta": 82.03, "gamma": 86.96}, "sites": [["Cu", "2i", 0.0065, 0.2476, 0.3447], ["W", "2i", 0.4779, 0.2551, 0.8279], ["O", "2i", 0.2348, 0.9036, 0.3806], ["O", "2i", 0.2491, 0.4297, 0.649], ["O", "2i", 0.2832, 0.9485, 0.911], ["O", "2i", 0.2858, 0.4289, 0.1206]], "relaxed_in": "r²SCAN", "starting_structure": "a measured one from the Crystallography Open Database"}, "values": {"formation_energy_with_its_atom_put_in_its_element_eV": 3.08, "the_same_with_no_atom_moved_eV": 4.81, "element_as": "O₂ molecules", "change_of_net_moment_muB": null}, "ground_state": {"method": "r²SCAN", "program": "dft", "energy_above_hull_meV_per_atom": 4, "magnetic_order": "antiferromagnetic"}, "notes_on_the_results": {"notes": ["Of the sites that DFT relaxed, the cheapest is O3.", "Relaxing moves the nearest atom, W, by 0.37 Å outwards. The only distance that shortens by 0.4 Å or more, to under 3.6 Å, is O–O, from 3.97 to 3.41 Å. One further O atom moves by 0.6 Å.", "It has a net moment of 0.20 μB. This cell's electrons don't divide between the spins in whole numbers, as a lone defect's would, so its moment is unsure. The crystal's gap in r²SCAN is 1.28 eV, and the vacancy leaves 2.0 electrons in levels about 0.1 eV under the conduction band. Further filled levels lie up to about 0.1 eV above the valence band. In so small a cell, the vacancy's energy can lie 0.5 eV from a lone one's.", "A learned potential (PET-OMat) gave DFT its first guesses, and found no other low minimum by pushing the atoms around this vacancy. From the undistorted crystal, DFT reached the same energy. Also relaxed: O4, 0.33 eV higher (its largest move is O's 0.58 Å and its highest filled level lies about 1.2 eV above the valence band); O2, 0.54 eV higher (its largest move is W's 0.60 Å, its shortest new contact is O–W at 1.79 Å and its highest filled level lies about 1.2 eV above the valence band); O1, 0.63 eV higher (its largest move is W's 0.40 Å and its highest filled level lies about 1.1 eV above the valence band).", "The remaining notes are on the crystal's structure and ground state.", "Without a U, the gap in r²SCAN of a compound with moments on an open d shell can be several times too narrow."]}, "run_times": {"this_property": ["The learned potential PET-OMat, relaxations of a supercell with a vacancy (95 atoms, 4 defect positions): 2.1 min on 16 vCPUs (Intel Xeon).", "r²SCAN relaxation in a fixed cell, 9 runs (8 k-points, spin-polarised): from 1.7 min (95 atoms, 6 steps) to 4.0 min (95 atoms, 9 steps) on 16 vCPUs (AMD EPYC), summing to 23 min.", "r²SCAN single point, 15 runs (spin-polarised): from 6 s (24 atoms, 32 k-points) to 3.6 min (95 atoms, 3×3×3 k-mesh) on 16 vCPUs (AMD EPYC), summing to 21 min.", "r²SCAN relaxation in a fixed cell (95 atoms, 8 k-points, spin-polarised, 9 steps): 24 min on 16 vCPUs (AMD EPYC).", "r²SCAN relaxation in a fixed cell (95 atoms, 8 k-points, spin-polarised, 12 steps): 1.8 h on 32 vCPUs (AMD EPYC).", "r²SCAN relaxation in a fixed cell, with its SCF unconverged (95 atoms, 8 k-points, spin-polarised, 1 step): 27 min on 16 vCPUs (AMD EPYC).", "Together these used 85 vCPU-hours.", "Its runs, timed or not, include those on the perfect crystal, but not any shared ones behind its element's energy."]}}